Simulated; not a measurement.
{"material": "amorphous SiO₂/largely crystalline HfO₂ with an oxide layer of Pm, at 3.6×10¹⁴ cations/cm²", "family": "thinner and thicker dipole layers between amorphous silica and largely crystalline hafnia", "design": {"dopant": "Pm", "codopant": null, "share": 50, "cations": 4}, "added_cations_1e14_per_cm2": {"Pm": 3.63}, "method": "Learned potentials made this structure. NEP89 quenched the two films, and PET-MAD relaxed them, and then, with every mass set to 25 u, melted the middle of the stack at 5000 K, held it at 3200 K for 4.5 ps, cooled it to 1400 K in 9 ps and then to 100 K, and relaxed it. r²SCAN in our DFT code at 500 eV (PAW, Γ point, dipole correction) then relaxed it for up to 12 steps, towards 0.12 eV/Å. Atoms tagged 0 stayed where the potentials put them, and those tagged 2 moved as one body. The undoped stacks' and crystalline oxides' values were calculated beforehand in our DFT code, with the same PAW files. A threshold shift is the vacuum step of a blank, which is the same stack with a layer of HfO₂, less this stack's. The learned potential is poor for open 4f shells, so it melted La in place of Pm, and only the DFT relaxation tells the two apart. There Pm is trivalent, with its 4f electrons held in the core, so their levels are left out of the gap. The blank's layer has as many cations as this one. What HSE06 adds to the blank is taken from a blank with eight. No cell was tested for whether bonds still join the silica to the hafnia.", "check_against_measurements": "At this dose the method failed its check. With La, Al and Y, mean shifts from the blank were 0.165 V off, where predicting no shift gives 0.166, though the three came out in the measured order. From the stack with no layer, which wasn't the check's zero, they were 0.05 V off. The measured values were interpolated or scaled from other doses, and the other elements and quantities are unchecked at this one. No measured shift was compared for Pm.", "limits": "There is no silicon channel, gate metal or fixed charge, and the layer was put at the interface by hand. The potentials have no explicit long-range electrostatics. PET-MAD's energies favour large dipoles more than r²SCAN's do, so it probably exaggerates differences between layers. The slab's free faces can set its gap. The melt's height is fixed by an assumed volume for each oxide, which the added thickness mostly repeats.", "note": "This is one small glass. Its step scatters from glass to glass by 0.6 to 1.2 V, depending on the layer, so only the mean of many is a prediction. A state's shares are as our DFT code divides it among the atoms, and another division would give other shares.", "caution": "Some of these results are doubtful; see the notes after them.", "zero_of_the_shifts": "The blank only adds HfO₂ to HfO₂, which should shift nothing, yet its vacuum step lies 0.21 ± 0.05 V from that of the stack with no layer, for an unknown cause. So the zero of these shifts is unsure by about that much, and those from the blank were mostly more negative than the measured ones.", "threshold_shift_of_all_cells_V": {"mean": -0.421, "standard_error": 0.082, "cells": 128, "mean_from_the_stack_with_no_layer": -0.207}, "r2SCAN": {"vacuum_step_hafnia_less_silica_eV": 0.223, "slab_gap_eV": 3.252, "highest_filled_state_shares": {"O": 0.95, "Si": 0.0, "Hf": 0.04, "Pm": 0.01}, "lowest_empty_state_shares": {"O": 0.58, "Si": 0.39, "Hf": 0.0, "Pm": 0.02}, "threshold_shift_V": -2.061, "largest_force_left_eV_per_angstrom": 0.224, "dopants": {"Pm": {"effective_coordination_number": 4.65, "oxygen_bond_angstrom": 2.315, "share_of_its_oxygens_on_Si": 0.61, "share_of_its_oxygens_on_Hf": 0.56}}, "Si_O_Si_bridges": 41, "oxygens_on_one_Si": 13, "O_O_bonds": 0}, "structure_from_the_learned_potentials": {"cell_angstrom": [10.5, 10.5, 28.0], "elements": "O Si Si O O Si Si O O Si O O O O O O Si Si O O O O O Si O O O O O Si O O Si Si Si O O O O O Si O Si O O Si O Si O O O O O O Si Si Si O Si O Si O O O O O Si Si Si O O O O O O O Hf O O Hf Hf O Hf O Hf O O Hf O O O Hf O O Hf O Hf O O Hf O O O O Hf O O O Hf Hf O O O Hf O Hf O Hf O O O Hf O Hf O Hf O O O Hf O O Hf O O Hf O Hf O O O Hf O O Pm O Pm O O O Pm O O Pm", "tags": "0111011010010010000011001111000001011000110100110100011000110100110110001221211212112121121222211112112222122112222121112112211212111221221121221111111111", "positions_angstrom": [[3.617, 1.126, 7.386], [2.412, 0.181, 13.384], [7.898, 0.702, 12.012], [8.206, 0.906, 10.397], [2.63, 7.328, 5.559], [7.406, 5.815, 11.418], [1.324, 1.742, 10.818], [6.095, 4.151, 5.796], [7.99, 7.104, 12.164], [1.507, 3.139, 6.182], [9.418, 0.23, 6.013], [2.226, 8.312, 10.137], [2.141, 4.634, 5.943], [0.182, 6.115, 6.005], [6.145, 3.011, 10.178], [10.441, 2.784, 5.85], [6.279, 2.517, 5.987], [1.749, 6.162, 6.335], [7.219, 9.412, 6.865], [8.988, 1.961, 7.936], [3.114, 9.354, 12.674], [9.166, 1.066, 12.937], [2.459, 2.173, 5.285], [8.832, 9.543, 6.966], [6.999, 4.485, 12.275], [4.687, 8.219, 11.104], [0.921, 5.762, 10.522], [2.9, 6.826, 12.365], [9.32, 8.074, 6.57], [2.61, 7.685, 8.655], [4.846, 8.746, 6.326], [6.202, 2.205, 7.586], [6.778, 5.261, 6.787], [7.645, 8.372, 13.212], [9.443, 6.507, 6.941], [0.234, 1.089, 9.83], [6.797, 1.898, 12.378], [1.699, 2.822, 7.777], [9.465, 6.393, 8.573], [7.808, 2.2, 5.535], [1.57, 4.759, 15.216], [6.196, 6.198, 10.435], [3.26, 8.761, 6.103], [0.764, 3.136, 11.418], [5.09, 1.649, 5.27], [9.194, 1.832, 6.311], [2.708, 1.847, 9.924], [3.106, 8.187, 11.541], [9.324, 9.931, 8.464], [8.768, 5.17, 10.707], [3.969, 6.852, 8.969], [2.619, 8.9, 7.58], [6.53, 4.688, 8.287], [2.594, 3.596, 14.727], [5.989, 3.19, 11.789], [3.077, 2.262, 8.413], [6.088, 8.315, 7.232], [6.265, 6.781, 6.742], [10.02, 5.775, 9.926], [1.164, 10.111, 14.214], [3.602, 1.123, 5.755], [4.52, 3.547, 12.225], [8.343, 5.433, 6.442], [1.749, 6.509, 7.943], [7.32, 9.708, 12.302], [8.967, 8.658, 14.086], [5.746, 3.326, 8.664], [9.281, 0.891, 9.181], [5.231, 7.364, 9.868], [5.972, 8.356, 8.865], [3.092, 10.142, 5.252], [4.138, 3.494, 8.513], [3.409, 1.142, 14.193], [0.19, 7.907, 20.724], [0.238, 9.658, 22.679], [6.586, 9.635, 19.139], [1.604, 9.656, 21.204], [4.121, 6.11, 19.062], [3.476, 9.412, 15.61], [6.853, 2.65, 21.222], [0.15, 7.939, 18.516], [5.442, 0.904, 20.734], [3.961, 2.412, 15.685], [6.885, 8.053, 17.114], [9.445, 4.4, 22.314], [9.517, 6.124, 18.141], [8.297, 9.654, 22.744], [0.05, 4.33, 18.56], [5.853, 2.622, 15.453], [7.964, 4.399, 20.936], [2.507, 6.078, 15.347], [6.853, 6.15, 21.222], [3.04, 9.654, 22.738], [8.299, 6.154, 22.744], [1.604, 2.655, 21.201], [6.582, 0.779, 17.218], [5.382, 7.756, 18.574], [8.64, 3.593, 15.208], [1.758, 0.884, 12.082], [6.856, 9.652, 21.218], [3.969, 4.173, 17.231], [8.734, 0.61, 16.094], [5.483, 2.65, 22.695], [5.438, 4.399, 20.736], [1.603, 6.156, 21.204], [2.719, 7.907, 20.92], [6.989, 4.444, 17.186], [7.968, 7.902, 20.931], [9.443, 7.902, 22.314], [7.569, 2.605, 16.527], [6.664, 6.189, 19.105], [5.439, 7.895, 20.735], [8.298, 2.649, 22.748], [9.445, 0.903, 22.313], [5.484, 6.148, 22.695], [10.045, 9.891, 15.25], [0.188, 4.405, 20.723], [5.238, 0.755, 18.657], [0.517, 4.821, 13.989], [9.323, 2.687, 18.08], [0.24, 2.656, 22.68], [2.623, 9.816, 17.268], [6.129, 2.634, 19.044], [4.186, 4.404, 22.316], [5.483, 9.652, 22.685], [2.856, 5.999, 17.492], [1.372, 6.038, 19.061], [2.722, 0.904, 20.918], [1.36, 9.74, 19.104], [4.186, 7.903, 22.316], [3.707, 1.24, 17.346], [4.135, 9.467, 18.588], [0.069, 1.007, 18.579], [2.718, 4.408, 20.92], [0.239, 6.154, 22.681], [7.873, 9.731, 17.491], [0.192, 0.91, 20.722], [4.188, 0.902, 22.315], [9.332, 9.846, 18.827], [1.242, 2.667, 19.078], [7.97, 0.902, 20.928], [5.491, 4.536, 18.587], [3.041, 2.655, 22.731], [3.041, 6.157, 22.736], [8.103, 6.299, 16.342], [0.854, 0.349, 16.833], [2.457, 4.559, 12.248], [1.756, 7.889, 17.333], [6.478, 7.794, 14.135], [1.073, 4.588, 16.78], [9.324, 3.365, 13.14], [4.458, 7.108, 16.857], [9.584, 8.483, 16.703], [4.184, 7.679, 14.582]]}, "structure_after_r2SCAN": {"cell_angstrom": [10.5, 10.5, 28.0], "elements": "O Si Si O O Si Si O O Si O O O O O O Si Si O O O O O Si O O O O O Si O O Si Si Si O O O O O Si O Si O O Si O Si O O O O O O Si Si Si O Si O Si O O O O O Si Si Si O O O O O O O Hf O O Hf Hf O Hf O Hf O O Hf O O O Hf O O Hf O Hf O O Hf O O O O Hf O O O Hf Hf O O O Hf O Hf O Hf O O O Hf O Hf O Hf O O O Hf O O Hf O O Hf O Hf O O O Hf O O Pm O Pm O O O Pm O O Pm", "tags": "0111011010010010000011001111000001011000110100110100011000110100110110001221211212112121121222211112112222122112222121112112211212111221221121221111111111", "positions_angstrom": [[3.617, 1.126, 7.386], [2.197, 0.012, 13.368], [7.772, 0.623, 11.998], [8.276, 0.92, 10.444], [2.63, 7.328, 5.559], [7.322, 5.75, 11.351], [1.33, 1.596, 10.808], [6.095, 4.151, 5.796], [7.899, 7.083, 12.005], [1.507, 3.139, 6.182], [9.418, 0.23, 6.013], [2.148, 8.27, 10.109], [2.141, 4.634, 5.943], [0.182, 6.115, 6.005], [6.151, 2.969, 10.158], [10.441, 2.784, 5.85], [6.279, 2.517, 5.987], [1.749, 6.162, 6.335], [7.219, 9.412, 6.865], [8.988, 1.961, 7.936], [2.99, 9.194, 12.69], [8.975, 0.873, 13.061], [2.459, 2.173, 5.285], [8.832, 9.543, 6.966], [6.934, 4.432, 12.229], [4.626, 8.282, 11.046], [0.89, 5.53, 10.42], [2.938, 6.692, 12.211], [9.32, 8.074, 6.57], [2.61, 7.685, 8.655], [4.846, 8.746, 6.326], [6.202, 2.205, 7.586], [6.778, 5.261, 6.787], [7.362, 8.288, 13.03], [9.443, 6.507, 6.941], [0.277, 1.11, 9.693], [6.732, 1.866, 12.342], [1.699, 2.822, 7.777], [9.465, 6.393, 8.573], [7.808, 2.2, 5.535], [1.128, 4.973, 14.866], [6.087, 6.138, 10.405], [3.26, 8.761, 6.103], [0.749, 2.919, 11.529], [5.09, 1.649, 5.27], [9.194, 1.832, 6.311], [2.716, 1.847, 9.928], [3.05, 8.116, 11.486], [9.324, 9.931, 8.464], [8.698, 5.096, 10.657], [3.969, 6.852, 8.969], [2.619, 8.9, 7.58], [6.53, 4.688, 8.287], [2.21, 3.831, 14.375], [5.896, 3.154, 11.764], [3.077, 2.262, 8.413], [6.088, 8.315, 7.232], [6.265, 6.781, 6.742], [9.97, 5.688, 9.902], [0.829, 9.975, 14.037], [3.602, 1.123, 5.755], [4.41, 3.528, 12.105], [8.343, 5.433, 6.442], [1.749, 6.509, 7.943], [7.092, 9.658, 12.136], [8.587, 8.597, 13.998], [5.746, 3.326, 8.664], [9.296, 0.891, 9.175], [5.208, 7.379, 9.868], [5.972, 8.356, 8.865], [3.092, 10.142, 5.252], [4.138, 3.494, 8.513], [2.954, 1.29, 13.99], [-0.371, 8.107, 20.348], [-0.322, 9.858, 22.303], [6.042, 9.822, 18.77], [1.043, 9.857, 20.828], [3.592, 6.296, 18.734], [3.106, 9.542, 15.204], [6.292, 2.85, 20.847], [-0.328, 8.135, 18.149], [4.881, 1.105, 20.358], [3.533, 2.639, 15.418], [6.352, 8.293, 16.729], [8.884, 4.601, 21.939], [9.025, 6.312, 17.76], [7.736, 9.854, 22.368], [-0.484, 4.516, 18.199], [5.401, 2.833, 15.111], [7.404, 4.6, 20.56], [2.048, 6.292, 15.018], [6.292, 6.351, 20.846], [2.479, 9.855, 22.362], [7.738, 6.354, 22.368], [1.043, 2.856, 20.825], [6.078, 0.981, 16.871], [4.87, 7.964, 18.225], [8.295, 3.603, 14.886], [1.647, 0.491, 11.875], [6.295, 9.852, 20.842], [3.475, 4.332, 16.874], [8.276, 0.816, 15.85], [4.922, 2.85, 22.319], [4.877, 4.6, 20.36], [1.042, 6.357, 20.828], [2.158, 8.107, 20.544], [6.511, 4.68, 16.777], [7.407, 8.102, 20.555], [8.882, 8.103, 21.938], [7.106, 2.788, 16.221], [6.16, 6.404, 18.72], [4.878, 8.096, 20.36], [7.737, 2.85, 22.372], [8.884, 1.103, 21.937], [4.923, 6.348, 22.319], [9.595, 10.134, 14.893], [-0.373, 4.605, 20.347], [4.72, 0.939, 18.289], [0.115, 4.947, 13.611], [8.777, 2.907, 17.754], [-0.321, 2.856, 22.304], [2.135, 9.988, 16.82], [5.613, 2.843, 18.643], [3.625, 4.604, 21.94], [4.922, 9.852, 22.309], [2.336, 6.163, 17.186], [0.844, 6.226, 18.696], [2.161, 1.104, 20.542], [0.841, 9.949, 18.691], [3.626, 8.103, 21.94], [3.2, 1.414, 16.993], [3.612, 9.641, 18.164], [-0.45, 1.194, 18.194], [2.156, 4.609, 20.544], [-0.322, 6.354, 22.305], [7.391, 9.944, 17.168], [-0.368, 1.11, 20.346], [3.627, 1.103, 21.939], [8.785, 10.108, 18.546], [0.707, 2.864, 18.699], [7.409, 1.102, 20.552], [5.007, 4.747, 18.197], [2.48, 2.855, 22.355], [2.48, 6.357, 22.36], [7.581, 6.581, 16.077], [0.375, 0.577, 16.43], [2.336, 4.479, 12.116], [1.305, 8.064, 16.985], [6.148, 7.62, 13.834], [0.601, 4.76, 16.407], [9.162, 3.316, 12.97], [4.032, 7.168, 16.542], [9.091, 8.713, 16.454], [3.878, 7.666, 14.396]]}, "notes_on_the_results": {"known_limit": "Where our DFT code holds a lanthanide's 4f shell in the core, it uses pslibrary's PAW files with an added f projector. That projector was set by agreement with VASP, so a repeat in VASP isn't wholly independent. "}, "run_times": ["melt and quench of 2 cells with the learned potential PET-MAD, 64 runs (154 atoms): 2,827 to 5,290 s each on 4 vCPUs (AMD EPYC).", "r²SCAN relaxation in our DFT code, 128 runs (154 atoms): 116 to 854 s each on 16 vCPUs (AMD EPYC, Intel Xeon).", "HSE06 single point in our DFT code, 4 runs (154 atoms): 492 to 603 s each on 16 vCPUs (AMD EPYC)."]}